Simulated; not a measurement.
{"material": "amorphous Hf₆₅Pb₂₅Si₁₀ oxide", "nominal_atomic_percent": {"Hf": 23.64, "O": 63.64, "Pb": 9.09, "Si": 3.64}, "how_its_cells_were_made": "The learned potential PET-MAD-S 1.6 cooled 6 melts of about 100 atoms (starting temperature 4200 to 4500 K) at 92 to 99 K/ps, with its pressure corrected to DFT's, to 45% of their starting temperature, and then to 300 K in a few ps. VASP, in r²SCAN+rVV10 without spin, then relaxed each glass's atoms and volume at 0 K. Springs kept the hot anions from pairing. So fast a quench leaves more disorder than a real glass has, and the composition may really crystallise or unmix.", "cell": "Number 1 of 6. One cell's values scatter about the glass's.", "atoms_in_the_cell": {"Hf": 24, "O": 65, "Pb": 9, "Si": 4}, "structure": {"method": "A learned potential's quench, last relaxed in r²SCAN+rVV10 by our DFT code.", "cubic_cell_side_angstrom": 11.295, "positions_angstrom": {"Hf": [[5.89, 5.87, 4.6], [9.18, 4.84, 10.6], [3.51, 3.4, 0.13], [2.73, 0.21, 5.94], [7.71, 9.24, 0.03], [3.04, 6.41, 1.03], [9.63, 9.33, 3.2], [2.21, 7.99, 9.32], [5.4, 2.41, 6.14], [9.24, 6.46, 5.09], [8.71, 1.21, 1.34], [7.9, 5.12, 7.59], [0.08, 8.84, 6.09], [3.61, 7.75, 6.19], [3.46, 1.92, 8.66], [5.44, 1.85, 3.2], [4.57, 5.06, 7.81], [5.79, 5.97, 10.56], [10.23, 7.83, 8.81], [8.38, 0.14, 5.38], [7.7, 6.85, 2.11], [1.56, 7.99, 3.28], [5.82, 9.13, 3.62], [11.28, 8.0, 0.59]], "O": [[3.41, 9.59, 9.59], [1.88, 7.8, 5.3], [1.24, 10.38, 5.2], [5.06, 1.02, 7.6], [9.3, 5.47, 1.45], [7.04, 9.12, 2.01], [5.28, 3.73, 4.34], [3.57, 9.15, 3.26], [9.92, 7.37, 6.73], [8.03, 0.01, 7.32], [4.25, 5.74, 5.89], [2.85, 6.44, 3.07], [2.05, 6.35, 10.43], [6.96, 1.72, 5.0], [1.99, 8.19, 1.16], [5.11, 11.08, 2.86], [1.71, 2.31, 0.62], [3.74, 3.29, 7.14], [10.75, 1.4, 1.05], [9.0, 11.27, 3.04], [0.48, 8.84, 10.15], [4.2, 1.25, 4.92], [10.56, 6.59, 10.59], [8.36, 7.82, 3.78], [11.22, 3.73, 2.11], [7.66, 5.35, 3.61], [6.01, 9.6, 10.29], [7.31, 6.35, 5.97], [7.07, 1.97, 2.18], [5.29, 7.89, 5.14], [8.89, 6.22, 8.95], [3.54, 6.93, 8.07], [4.67, 4.21, 9.7], [2.42, 0.12, 2.26], [4.38, 7.63, 11.0], [8.91, 9.09, 9.7], [10.41, 5.24, 3.92], [7.15, 7.21, 0.15], [9.78, 9.95, 5.16], [0.94, 7.73, 7.83], [6.26, 3.97, 7.12], [4.64, 5.19, 0.73], [8.6, 3.69, 8.9], [2.3, 3.32, 9.56], [9.18, 4.58, 6.1], [5.83, 7.0, 2.88], [6.79, 10.17, 4.99], [1.55, 1.84, 5.18], [7.2, 4.69, 10.98], [11.02, 3.81, 10.81], [4.05, 10.08, 0.75], [3.87, 1.48, 10.56], [2.12, 0.8, 7.75], [8.75, 2.82, 0.16], [6.16, 6.1, 8.57], [0.16, 9.39, 2.33], [4.15, 2.67, 1.97], [3.69, 9.76, 6.49], [9.89, 1.52, 5.49], [10.9, 7.87, 4.27], [8.16, 11.2, 0.03], [10.63, 9.7, 7.75], [2.24, 4.61, 1.15], [9.33, 8.37, 1.27], [0.36, 6.5, 2.01]], "Pb": [[0.1, 2.48, 6.68], [0.88, 4.87, 9.14], [9.61, 11.21, 8.91], [2.76, 4.0, 3.47], [6.0, 10.11, 7.46], [7.03, 2.54, 10.06], [0.4, 0.64, 3.58], [1.89, 0.16, 11.28], [8.75, 3.31, 4.12]], "Si": [[4.51, 9.24, 10.73], [3.7, 10.46, 2.29], [0.2, 2.83, 0.75], [10.66, 5.25, 2.34]]}}, "density": {"method": "The volume that VASP's r²SCAN+rVV10 gave after the learned potential's quench.", "known_error": "It was 4% from the measured density (root mean square) in 45 oxide glasses and dense films.", "g_per_cm3": 8.41}, "thermal_conductivity": {"method": "Calculated by the harmonic theory of Allen and Feldman, in r²SCAN+rVV10 without spin, by our plane-wave PAW DFT code. That relaxed the cell's atoms again at its volume, to 0.003 eV/Å, and found its force constants by perturbation theory, at 500 eV and Γ. They were interpolated to 4×4×4 wavevectors, with the long-ranged forces of the Born charges. A mode's diffusivity sums its couplings to the others by the heat flux, and we gave that sum's delta function a Gaussian's standard deviation of 1 meV, which is four spacings of the lower half of the modes. The modes have Bose–Einstein statistics, and the structure is frozen at every temperature. Anharmonicity, the long free paths of sound waves, any electrons' heat and a film's interfaces are left out.", "known_error": "It usually reads low, and it failed its check on films. For about 55 bulk oxide glasses at room temperature, it gave a median 0.8 of the measured value, and 0.65 to 1.1 for eight in ten. About a quarter of those were measured as diffusivities, which we multiplied by our own heat capacities. For 19 oxide and nitride films the median was 0.8 too, but that range was 0.5 to 1.6, and it predicted the changes between one laboratory's films no better than assuming none. In–Zn and In–Ga–Zn oxides read 0.45 to 0.75, and no oxide of Hf or Zr could be checked. Other temperatures are nearly unchecked, and the cold values can be much lower still, as Si₃N₄'s was at 100 K.", "at_300_k_w_per_m_k": 0.622, "along_x_y_and_z_at_300_k_w_per_m_k": [0.603, 0.569, 0.694], "by_temperature_w_per_m_k": {"100 K": 0.313, "150 K": 0.428, "200 K": 0.515, "250 K": 0.578, "300 K": 0.622, "400 K": 0.678, "500 K": 0.709, "600 K": 0.727}}, "dielectric_response": {"method": "Perturbation theory in r²SCAN+rVV10 by our DFT code, on a shifted 2×2×2 mesh, with the ions' part from the harmonic modes at Γ. One soft mode can dominate that part in a cell.", "known_error": "These weren't themselves checked against measurements. In 356 oxide cells both constants were a median 2% above those of a method in VASP, whose static constant erred by about 25% against measured oxides. That one was 1.6 to 1.8 times too high for five of nine films with much La or Zr, and only 0.4 to 0.6 of the four highest measured constants, those of Nb₂O₅, SrTa₂O₆, LaLuO₃ and a bismuth borate.", "electronic_dielectric_constant": 4.25, "static_dielectric_constant": 19.0, "mean_born_charges_e": {"Hf": 4.92, "O": -2.44, "Pb": 2.96, "Si": 3.51}}, "run_times": ["r²SCAN+rVV10 relaxation, perturbation theory with a field and Allen–Feldman sums in our DFT code (102 atoms): 891 s on 16 vCPUs (AMD EPYC)."]}